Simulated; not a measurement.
{"formula": "CaLa2IrO6", "space_group": "P2_1/c", "property": "a calculation that gave no result", "of": {"calculation": "magnetocrystalline anisotropy", "settings": {"functional": "r2SCAN", "self-consistent": false}}, "method": {"name": "magnetocrystalline anisotropy, for the crystal as relaxed in r²SCAN", "program": "dft"}, "notes": ["The remaining notes are on the crystal's structure and ground state.", "The ground state's two gaps alone don't show whether spin–orbit coupling has inverted the bands.", "With spin–orbit coupling a gap in r²SCAN is usually too narrow, unless the bands are inverted, so it needn't be nearer the real one than the gap without.", "The magnetic orders were compared without spin–orbit coupling, which is strong on Ir, and can change which is lowest.", "r²SCAN can choose the wrong magnetic order, or give one to a crystal that really has none."], "caution": "The crystal's structure or ground state is in some doubt; see the notes after the results.", "structure": {"cell": {"a": 5.69, "b": 5.953, "c": 9.878, "beta": 124.78}, "sites": [["Ca", "2a", 0, 0, 0], ["La", "4e", 0.2688, 0.0598, 0.7485], ["Ir", "2d", 0.5, 0, 0.5], ["O", "4e", 0.1587, 0.0372, 0.2676], ["O", "4e", 0.2635, 0.6894, 0.0561], ["O", "4e", 0.3819, 0.2181, 0.0591]], "relaxed_in": "r²SCAN", "starting_structure": "a calculated one from the Alexandria database"}, "ground_state": {"method": "r²SCAN", "program": "dft", "energy_above_hull_meV_per_atom": 15, "magnetic_order": "ferromagnetic", "kind_of_order_is_decided_in_this_method": false}, "notes_on_the_results": {"notes": ["The anisotropy is not settled, since second variation couldn't be solved, and self-consistent runs alone aren't made for an order of so low a symmetry. The finest k-mesh has 60 points, with a smearing of 0.05 eV.", "The remaining notes are on the crystal's structure and ground state.", "The magnetic order is undecided, since the lowest states are too close to rank with confidence.", "The gap depends on the order: in r²SCAN and on the same k-points, another state, with opposed spins and no net moment, has a gap that is 0.06 eV wider.", "Without a U, the gap in r²SCAN of a compound with moments on an open d shell can be several times too narrow."]}, "run_times": {"this_calculation": ["r²SCAN single point with force-theorem magnetic anisotropy, stopped by an error (20 atoms, 60 k-points, spin-polarised): 38 s on 16 vCPUs (AMD EPYC).", "r²SCAN single point (20 atoms, 60 k-points, spin-polarised): 24 s on 16 vCPUs (AMD EPYC).", "pymatgen, Ewald sums of magnetic dipoles: 1 s on 4 vCPUs (Intel Xeon).", "Together these used 17 vCPU-minutes."]}}